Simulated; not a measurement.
{"defect": "a vacancy of O", "passivant": "F", "place": "2.2 Å into the amorphous Al₂O₃ from interface 1, amorphous In₃GaZn₂O₈ under amorphous Al₂O₃", "stack": "amorphous Al₂O₃ on amorphous In₃GaZn₂O₈", "series": ["the passivants of one O vacancy (at O122, a vacancy of O) in a stack of amorphous Al₂O₃ on amorphous In₃GaZn₂O₈, by the passivant", "F at the O vacancy of amorphous Al₂O₃ in a stack of amorphous Al₂O₃ on amorphous In₃GaZn₂O₈, by its depth at interface 1, amorphous In₃GaZn₂O₈ under amorphous Al₂O₃", "F, at the vacancy that O122 leaves in a stack of amorphous Al₂O₃ on amorphous InGa₃Zn₂O₈, and in stacks made from the same glass, by the channel's share of In among In and Ga"], "model": "The clean cell has 270 atoms and is 11.0 × 11.0 Å in the plane. It repeats 15 Å of amorphous In₃GaZn₂O₈ and 12 Å of amorphous Al₂O₃, with no vacuum. The periodic stack has 15 Å of amorphous In₃GaZn₂O₈ and 12 Å of amorphous Al₂O₃, with two abrupt interfaces and no hydrogen. Both glasses were melted and quenched together, with walls to keep their cations from mixing, on the learned potential NEP89, and then annealed on the learned potential PET-MAD, while a restraint kept the layers from polarising along the normal. This one was chosen from 8 that r²SCAN relaxed, by their energies, gaps, built-in fields and odd coordinations. It was quenched as InGaZnO₄, and In then replaced half of the Ga, evenly in depth and on the sites with more neighbours. r²SCAN aged it by keeping whichever of 882 local disturbances lowered it, and relaxed its atoms and its period at a fixed area. The glass rearranged on that replacement, with atoms moving by up to 2.1 Å, so a site may have other neighbours than in the InGaZnO₄ stack. It is one model of many possible local structures.", "method": "Plane-wave PAW DFT in our DFT code, with waves that fade out about a cutoff of 510 eV and end at 561, the one k-point (¼, ¼, ¼) and 0.01 eV of Gaussian smearing. The meta-GGA r²SCAN and the screened hybrid HSE06 each relaxed all the atoms, at a fixed lattice. The learned potential PET-MAD, which knows no charge, relaxed 56 starts of the bare defect and 92 with the passivant, and proposed their forms. Rough neutral single points, and then the relaxed states' orbitals, suggested which charges could be stable with the Fermi level between about -0.2 and 3.9 eV on HSE06's scale below. No charge past ±4 was tried, nor past ±2 in a cell that differs from the clean one only by an O atom or an added H. r²SCAN relaxed the likeliest forms, and any that were built by rule, with the charge +2, +1 or 0 when bare and +1 or 0 with the passivant. In each charge that the bare defect or the passivated one held, it also relaxed any new form among the lowest two that another learned potential found from those forms and 32 or more distortions. For the bare and the passivated defect that search had two rounds, whose starts and forms are counted together, repeats included. The second had more and other distortions, and handed up to twice as many forms to r²SCAN. HSE06 relaxed the lowest of them, and further starts. Each charge's lowest state was then solved again with a free spin and a search for lower electronic states. A charge counts only if it stays at the defect, and its periodic images are removed by this study's own solution of Komsa and Pasquarello's model for layered dielectrics. The single points are only of the charges that HSE06 holds. So small a cell can't show a shallow level. A layer's band edges are calculated apart, in the same functional on a k-mesh, and lined up by the potential at its inner atoms. They are the bulk material's, and lack a thin layer's confinement, though a monolayer's are those of the lone sheet. A crystal's have r²SCAN's shift from spin–orbit coupling, which nothing else has, and a glass's lie in the tails of its bands. No energy has vibrations or temperature.", "known_errors": "Against 10 measured activation energies of H₂'s reaction with dangling bonds and of the H's loss, with zero-point terms, HSE06 was 0.35 eV off on average (16% of their size). That missed our marks, but beat predicting no change between like cases. The others' mean misses were: HISS 0.36 eV (17%), r²SCAN 0.39 eV (18%). At the Si and Ge of a channel, its barriers counted from H₂ in the gas were on average 0.33 eV too low (21%), and its energies to free an H atom 0.48 eV too high (18%). Some of the measured barriers count from H₂ dissolved in the oxide, which could move that first error by 0.1 eV (6%) either way. Those are all in Si, SiGe, SiC or SiO₂, and no other material's, passivant's or step's energy was checked. r²SCAN's anharmonic X–H stretches were on average 2.6% from 12 measured ones, some of them on free surfaces. That failed our check, as it did no better between like cases than predicting no change. Against 10 measured levels of dangling bonds at Si and SiC under SiO₂, HSE06 was 0.58 eV off on average (28% of the gap). That failed our check, as it did no better between like cases than predicting no change. On Si its +1/0 levels were on average 0.31 eV too low (28%), and its 0/−1 levels 0.13 eV too high (12%). On SiC those of a C adatom over a second-layer C, which may not be the measured centre, were 2.01 eV too high (62%). Against 46 measured levels of main-group defects in bulk crystals, placed in the middle of such stacks' channels, HSE06 gave a value for 43, and was 0.13 eV off on average (7% of the gap). That missed our marks, but beat predicting no change between like cases. Against 24 measured levels of transition metals placed likewise, HSE06 was 0.18 eV off on average (13% of the gap). That passed our check. Against 9 measured levels in insulators, which are less surely assigned, HSE06 gave a value for 7, and was 0.54 eV off on average (8% of the insulator's calculated gap), mostly too low. That missed our marks, but beat predicting no change between like cases. Against 36 measured valence offsets at insulators, HSE06 was 0.73 eV off on average (36% of their size), mostly too low. That missed our marks, but beat predicting no change between like cases. HSE06's isotropic hyperfine couplings were a median of 22% from 9 measured ones. That missed our marks, but beat predicting no change between like cases. A 4×4 k-mesh moved r²SCAN's formation energies of seven defects by up to 0.03 eV (about 1%) in a stack on Si that is 12 Å wide, and a Si vacancy's by 0.18 eV (about 5%) in one of 11 Å. The search for forms had one round unless the method says two, and it can miss a lower one, above all in a glass. After one round, a harder search put some charge over 0.1 eV lower in r²SCAN in 18 of 70 random defects, by 0.55 eV on average (19% of those formation energies) and up to 1.3. After two, a third round did so in 8 of 50 others, by 0.47 eV on average (23% of those formation energies) and up to 1.0. A state with fewer than two unpaired electrons had our DFT code's light search for lower electronic states, and its standard one lowered none of 180 such states. In 139 defects, VASP's r²SCAN levels on the same structures differed by 0.02 eV on average (0.8% of the first layer's HSE06 gap). In 73 cases drawn at random, a wider search from another seed found a passivated form over 0.1 eV lower in r²SCAN for 21, by up to 3.44 eV (74% of its binding energy). In 69 cases, VASP's r²SCAN binding energy on the same structures differed by 0.03 eV on average (0.5%).", "notes": ["The lone interstitial: In HSE06's charge −1 it brings the new bonds Al154–F271, Al161–F271 and Al170–O222.", "In HSE06 the valence band of amorphous Al₂O₃ reaches into the gap of amorphous In₃GaZn₂O₈, to 0.07 eV, so a level or a Fermi level under that lies in that band.", "Bare: In r²SCAN charge +2 lies 1.57 eV lower, by its relaxation alone, once the defect has moved to a site nearby, which isn't counted here.", "Bare: No vacancy was annealed. An ionic glass can close up around an ionised one, so charge +2 may reach lower forms, which would raise its levels. In two bulk cells of amorphous IGZO, anneals gained 0.5 to 0.9 eV, though much of that may have been the glass's own ageing.", "Bare: The defect may have further levels in its own layer's wider gap, since a charge whose orbital lies in the bands of amorphous In₃GaZn₂O₈ can't be kept on it here.", "Bare: At a level outside the gap of amorphous In₃GaZn₂O₈, one of the two charges would in time give its carrier to those bands. It stays at the defect here, since this thin cell's gap is wider or its own atoms hold it.", "With the passivant: Other charges were tried only in r²SCAN, which gave none that HSE06 took up. This cell can't show a shallow level.", "With the passivant: The defect may have further levels in its own layer's wider gap, since a charge whose orbital lies in the bands of amorphous In₃GaZn₂O₈ can't be kept on it here."], "conventions": "Edges, levels and orbitals count from each functional's own valence edge of amorphous In₃GaZn₂O₈, where that layer comes nearest to the bare defect, though a lone interstitial inside that layer counts from the edge at its own place. A built-in field makes that edge vary with depth, which moves any energy that changes the charge. A binding energy is what it takes to remove the passivant, and a reaction energy is negative where passivation gives energy off. An energy at an edge or at mid-gap has the Fermi level there in amorphous In₃GaZn₂O₈, and each defect in its lowest held charge. Atoms keep their numbers in the clean stack, added ones follow those, and z runs across the layers. Each near atom is at its periodic image nearest the defect, so a bond may cross the cell's edge. An IAO charge is an atom's charge in our DFT code's intrinsic atomic orbitals.", "band_edges_eV": {"HSE06": {"amorphous In₃GaZn₂O₈": {"valence": 0.0, "conduction": 2.26}, "amorphous Al₂O₃": {"valence": 0.07, "conduction": 5.5}}, "HISS": {"amorphous In₃GaZn₂O₈": {"valence": 0.0}, "amorphous Al₂O₃": {"valence": -0.02, "conduction": 6.48}}, "TASK": {"amorphous In₃GaZn₂O₈": {"valence": 0.0, "conduction": 2.07}, "amorphous Al₂O₃": {"valence": -0.05, "conduction": 6.06}}, "r²SCAN": {"amorphous In₃GaZn₂O₈": {"valence": 0.0, "conduction": 1.18}, "amorphous Al₂O₃": {"valence": 0.05, "conduction": 4.42}}}, "binding_energy_eV": {"against a free F atom": {"with both in charge +1": {"HSE06": 6.61, "HISS": 6.89, "r²SCAN": 6.86}, "at the valence edge": {"HSE06": 3.35, "HISS": 2.99, "r²SCAN": 4.55}, "at mid-gap": {"HSE06": 4.48, "HISS": 4.59, "r²SCAN": 5.14}, "at the conduction edge": {"HSE06": 5.62, "HISS": 6.18, "r²SCAN": 5.73}}, "against interstitial F, as found at one place 4.8 Å into the amorphous Al₂O₃": {"at the valence edge, where HSE06 gives that the charge −1": {"HSE06": 2.22, "r²SCAN": 2.16}, "at mid-gap, where HSE06 gives that the charge −1": {"HSE06": 2.22, "r²SCAN": 2.16}, "at the conduction edge, where HSE06 gives that the charge −1": {"HSE06": 2.22, "r²SCAN": 2.16}}}, "reaction_energy_at_mid-gap_eV": {"exchanging atoms with F₂ molecules": {"HSE06": -3.71, "HISS": -3.94, "r²SCAN": -4.29}, "from HF, giving off 1/2 H₂": {"HSE06": -0.8, "HISS": -0.9, "r²SCAN": -1.47}}, "effect on the gap of amorphous In₃GaZn₂O₈": {"bare, it has the charge +2 across the gap, as a fixed charge or an ionised donor; with the passivant, it has the charge +1 across the gap, as a fixed charge or an ionised donor": ["HSE06", "HISS", "r²SCAN"]}, "lowest_held_charges_as_the_Fermi_level_rises_through_that_gap": {"bare": {"HSE06": ["+2"], "HISS": ["+2"], "TASK": ["+2"], "r²SCAN": ["+2"]}, "passivated": {"HSE06": ["+1"], "HISS": ["+1"], "r²SCAN": ["+1"]}}, "charge_transition_levels_eV": {"bare": {"+2/+1, which are never the lowest together in HSE06": {"HSE06": 3.25, "HISS": 3.9, "TASK": 2.58, "r²SCAN": 2.31}, "+2/0": {"HSE06": 2.92, "HISS": 3.54, "TASK": 2.24, "r²SCAN": 2.04}, "+1/0, which are never the lowest together in HSE06": {"HSE06": 2.58, "TASK": 1.9, "r²SCAN": 1.78}}, "passivated": "No deep level was found."}, "agreement_of_the_functionals": {"spread_of_the_binding_energy_at_mid-gap": "0.66 eV, or 15% of HSE06's binding energy", "all_give_the_reaction_with_the_elements_one_sign": true, "all_give_one_effect_on_the_gap": true}, "bare_at_mid-gap_in_HSE06": [{"charge": "+2", "net_spin_moment_mu_B": 0, "atoms": [{"atom": "Al183", "bonds_angstrom": {"O205": 1.692, "O199": 1.697, "O220": 1.715}, "bond_angles_degrees": [116.7, 117.9, 124.5], "iao_charge": 1.44, "iao_charge_in_the_clean_stack": 1.35}, {"atom": "Al178", "bonds_angstrom": {"O264": 1.743, "O262": 1.756, "O101": 1.78, "O259": 1.839}, "bond_angles_degrees": [92.3, 96.0, 111.2, 117.9, 118.4, 122.7], "iao_charge": 1.34, "iao_charge_in_the_clean_stack": 1.33}, {"atom": "In25", "bonds_angstrom": {"O106": 2.034, "O229": 2.069, "O117": 2.074, "O225": 2.164}, "bond_angles_degrees": [92.3, 94.9, 107.8, 115.0, 121.0, 123.9], "iao_charge": 1.32, "iao_charge_in_the_clean_stack": 1.31}, {"atom": "In40", "bonds_angstrom": {"O130": 2.072, "O78": 2.088, "O103": 2.127, "O246": 2.16, "O90": 2.161}, "iao_charge": 1.26, "iao_charge_in_the_clean_stack": 1.28}, {"atom": "O105", "bonds_angstrom": {"Al149": 1.746, "Al169": 1.75, "Al153": 1.921}, "bond_angles_degrees": [96.0, 123.9, 125.1], "iao_charge": -0.9, "iao_charge_in_the_clean_stack": -0.91}, {"atom": "Zn44", "bonds_angstrom": {"O193": 1.868, "O138": 1.888, "O74": 2.125, "O104": 2.145}, "bond_angles_degrees": [88.2, 88.6, 93.4, 106.7, 112.5, 150.7], "iao_charge": 1.51, "iao_charge_in_the_clean_stack": 1.52}, {"atom": "O264", "bonds_angstrom": {"Al178": 1.743, "In14": 2.107, "Ga11": 2.16}, "bond_angles_degrees": [91.1, 114.6, 154.4], "iao_charge": -0.91, "iao_charge_in_the_clean_stack": -1.0}, {"atom": "O82", "bonds_angstrom": {"Al172": 1.812, "Al171": 1.882, "Al176": 1.963}, "bond_angles_degrees": [96.6, 102.0, 103.1], "iao_charge": -0.88, "iao_charge_in_the_clean_stack": -0.87}], "distances_across_the_defect_angstrom": {"Al183–In25": 4.19, "Al183–Al178": 4.39, "Al178–In25": 4.75}, "new_bonds_angstrom": {"Ga11–O264": 2.16, "Zn44–O104": 2.15, "O105–Al153": 1.92, "Al178–O259": 1.84}, "broken_bonds_angstrom": {"In40–O105": 3.25, "Zn44–O264": 2.59, "O82–Al153": 2.33}, "largest_move_of_a_host_atom_angstrom": {"within 5 Å": 1.27, "beyond": 0.96}, "included_correction_for_periodic_images_eV": 0.24}], "passivated_in_HSE06": [{"charge": "+1", "net_spin_moment_mu_B": 0, "atoms": [{"atom": "F271", "bonds_angstrom": {"Al183": 1.748, "In25": 2.241}, "bond_angles_degrees": [121.5], "iao_charge": -0.51}, {"atom": "Zn44", "bonds_angstrom": {"O193": 1.882, "O138": 1.904, "O74": 2.116, "O104": 2.19}, "bond_angles_degrees": [86.2, 88.8, 92.4, 104.0, 109.6, 155.8], "iao_charge": 1.51, "iao_charge_in_the_clean_stack": 1.52}, {"atom": "O264", "bonds_angstrom": {"Al178": 1.74, "In14": 2.11, "Ga11": 2.219}, "bond_angles_degrees": [89.9, 114.7, 154.5], "iao_charge": -0.92, "iao_charge_in_the_clean_stack": -1.0}], "new_bonds_angstrom": {"Ga11–O264": 2.22, "In25–F271": 2.24, "Zn44–O104": 2.19, "O134–Al171": 2.16, "Al178–O259": 1.84, "Al183–F271": 1.75}, "broken_bonds_angstrom": {"Zn44–O264": 2.42}, "largest_move_of_a_host_atom_angstrom": {"within 5 Å": 1.3, "beyond": 0.49}, "included_correction_for_periodic_images_eV": 0.04, "near_atoms_angstrom": {"F271": [0.0, 0.0, 0.0], "Al183": [-0.33, 0.97, 1.42], "In25": [1.06, 0.85, -1.78], "O205": [-0.23, 2.58, 0.76], "O220": [1.08, 0.67, 2.44], "O225": [1.13, -1.3, -2.14], "O115": [-0.2, -2.75, -0.36], "Al146": [1.5, -2.29, -0.65], "O199": [-1.76, 0.35, 2.2], "O229": [2.2, 1.79, -0.27], "O264": [-2.08, -0.73, -2.24], "O106": [-0.54, 2.03, -2.35], "O262": [-2.83, -1.42, 0.48], "O133": [3.08, -1.56, -0.08], "Al157": [-1.73, -2.94, 0.52], "Al178": [-3.29, -0.6, -1.0], "Al167": [1.21, -0.88, 3.29], "In14": [-1.12, -2.6, -2.36], "Ga11": [-2.29, 1.44, -2.66], "O193": [-2.81, 0.89, -4.32], "Zn44": [-2.66, -0.97, -4.58], "O138": [-2.04, -2.73, -4.2], "O74": [-4.56, -1.78, -5.05], "O104": [-2.21, -1.17, -6.71]}}], "higher_forms_with_the_passivant": {"charge +1": {"r²SCAN": [{"eV_higher": 0.33, "net_spin_moment_mu_B": 0, "new_bonds_angstrom": {"Ga11–O264": 2.04, "In25–F271": 2.37, "Zn44–O104": 2.12, "O73–Al151": 1.95, "O134–Al171": 2.05, "O139–Al141": 2.17, "Al178–O199": 1.95, "Al178–F271": 2.03, "Al183–F271": 1.79}, "broken_bonds_angstrom": {"Zn44–O264": 3.07, "O134–Al179": 2.61, "Al141–O219": 2.48, "Al150–O199": 2.99, "Al151–O233": 2.53}}, {"eV_higher": 0.67, "net_spin_moment_mu_B": 0, "new_bonds_angstrom": {"Al178–F271": 1.87, "Al183–F271": 1.83}}, {"eV_higher": 0.79, "net_spin_moment_mu_B": 0, "new_bonds_angstrom": {"Ga11–O264": 2.05, "In25–O264": 2.2, "Zn44–O104": 2.09, "O134–Al171": 1.9, "Al178–O199": 1.88, "Al178–F271": 1.85, "Al183–O228": 2.0, "Al183–O229": 1.82, "Al183–F271": 1.84}, "broken_bonds_angstrom": {"Zn44–O264": 3.34, "O134–Al179": 2.87, "Al171–O205": 3.24, "Al172–O229": 2.92, "Al176–O228": 2.86, "Al183–O199": 3.23}}]}}, "charges_tried_and_not_held_with_the_passivant": {"r²SCAN": {"0": "an electron lay in the stack's own empty states, wholly or in part"}}, "run_times": ["r²SCAN relaxation in our DFT code, 47 runs (269 to 271 atoms): 64 to 645 s each on 16 vCPUs (AMD EPYC, Intel Xeon).", "search of the defect's forms with the learned potential PET-MAD, 6 runs (269 to 271 atoms): 298 to 714 s each on 16 vCPUs (AMD EPYC, Intel Xeon).", "r²SCAN single point with a search for lower states in our DFT code, 6 runs (269 to 271 atoms): 129 to 465 s each on 16 vCPUs (AMD EPYC, Intel Xeon).", "r²SCAN rough single points on the proposed forms in our DFT code, 18 runs (269 to 271 atoms): 29 to 188 s each on 16 vCPUs (AMD EPYC, Intel Xeon).", "relaxations with a learned potential, and not DFT, 9 runs (269 to 271 atoms): 9 to 19 s each on one shared H100.", "HSE06 relaxation in our DFT code, 4 runs (269 to 270 atoms): 16 to 32 s each on one H200.", "HSE06 single point with a search for lower states in our DFT code (270 atoms): 598 s on 32 vCPUs (AMD EPYC).", "HSE06 relaxation in our DFT code (269 atoms): 18 s on one H100.", "HSE06 single point with a search for lower states in our DFT code (269 atoms): 40 s on one H100.", "HSE06 single point with a search for lower states in our DFT code, 4 runs (269 to 271 atoms): 35 to 57 s each on one H200.", "HISS single point with a search for lower states in our DFT code, 3 runs (269 atoms): 65 to 78 s each on one H100.", "HISS single point with a search for lower states in our DFT code (270 atoms): 909 s on 32 vCPUs (Intel Xeon).", "TASK single point with a search for lower states in our DFT code, 4 runs (269 to 270 atoms): 136 to 422 s each on 16 vCPUs (AMD EPYC, Intel Xeon).", "HISS single point with a search for lower states in our DFT code (270 atoms): 50 s on one H200.", "HSE06 relaxation in our DFT code (271 atoms): 261 s on 16 vCPUs (AMD EPYC)."]}